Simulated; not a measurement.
{"formula": "CsPrCr2O8", "space_group": "P-3m1", "property": "band gap", "method": {"name": "HSE06, without phonons or spin–orbit coupling", "program": "our DFT code", "known_error": "We have no test on chromates, and in our tests on 35 oxides of other early transition metals with wide gaps, HSE06 lay 1.0 eV above the measured edge of absorption on average."}, "notes": ["The chromate ion also absorbs light below this gap, by an excitation within the ion, so the gap is no edge of absorption.", "Real 4f levels can lie within the gap, and absorb light below it.", "The remaining notes are on the crystal's structure and ground state.", "Pr is calculated as trivalent, with its 4f electrons held in the core, so their moment and levels are left out. Its PAW file is pslibrary's, regenerated with an added f projector that was set by agreement with VASP.", "Pr's filled 4f level can really lie above the anions' bands, and narrow the gap greatly. Pr₂O₃'s measured optical gap is 3.9 eV (quoted by Boust et al., arXiv:2110.00400), while in our test HSE06 gave 5.3 with Pr's 4f shell frozen."], "values": {"band_gap_eV": 4.1, "gap_type": "direct", "valence_top_at": "Γ", "conduction_bottom_at": "Γ", "least_direct_gap_eV": 4.1}, "structure": {"cell": {"a": 5.883, "c": 8.387}, "sites": [["Cs", "1a", 0, 0, 0], ["Pr", "1b", 0, 0, 0.5], ["Cr", "2d", "1/3", "2/3", 0.2559], ["O", "2d", "1/3", "2/3", 0.0656], ["O", "6i", 0.1801, 0.8199, 0.3209]], "relaxed_in": "r²SCAN", "starting_structure": "a calculated one from the Alexandria database"}, "ground_state": {"method": "r²SCAN", "program": "our DFT code", "energy_above_hull_meV_per_atom": 1, "band_gap_eV": 3.02, "magnetic_order_without_4f_moments": "none"}, "run_times": {"this_property": ["Our DFT code, HSE06 single point with band energies (12 atoms, 36 k-points, bands at 3 k-points): 96 s on 16 vCPUs (Intel Xeon)."]}}